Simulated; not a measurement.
{"formula": "Ga2O3", "space_group": "Pbcn", "property": "Raman spectrum", "method": {"name": "harmonic modes at Γ, from force constants, Born charges and Raman tensors by perturbation theory in r²SCAN, with Placzek's formula for a powder's areas at 532 nm and 300 K, off resonance", "program": "The DFT code, with our own scripts for the modes, their symmetries and their areas", "known_error": "In our tests on 40 insulators, half of 110 measured Raman lines were met within 1.4%, and nine in ten within 7%; the line of largest area was the one that is measured strongest in 8 of 10 crystals (whose spectra we took from memory), and no efficiency was set against a measured one."}, "notes": ["Strongest means of largest area. Widths aren't calculated, and a narrow line may stand taller.", "Only a few kinds of bond are examined in naming a mode's motion, so it may also stretch others.", "The remaining notes are on the crystal's structure and ground state.", "The gap in r²SCAN is typically 20 to 30% too narrow, by our tests."], "caution": "Some of these results are doubtful; see the notes after them.", "values": {"lines_allowed_by_symmetry": 30, "strongest_line_cm-1": 619, "strongest_line_percent_of_area": 15, "strongest_line_efficiency_1e-9_per_cm_per_sr": 8.4, "total_efficiency_1e-9_per_cm_per_sr": 56, "lines": [{"frequency_cm-1": 156, "symmetry": "B1g", "area_percent_of_strongest": 2, "kinetic_energy_and_motion": "Ga 96%"}, {"frequency_cm-1": 163, "symmetry": "B3g", "area_percent_of_strongest": 1, "kinetic_energy_and_motion": "Ga 96%"}, {"frequency_cm-1": 188, "symmetry": "Ag", "area_percent_of_strongest": 23, "kinetic_energy_and_motion": "Ga 96%"}, {"frequency_cm-1": 203, "symmetry": "B3g", "area_percent_of_strongest": 8, "kinetic_energy_and_motion": "Ga 93%"}, {"frequency_cm-1": 208, "symmetry": "B1g", "area_percent_of_strongest": 7, "kinetic_energy_and_motion": "Ga 88%"}, {"frequency_cm-1": 216, "symmetry": "B2g", "area_percent_of_strongest": 1, "kinetic_energy_and_motion": "Ga 96%"}, {"frequency_cm-1": 220, "symmetry": "Ag", "area_percent_of_strongest": 79, "kinetic_energy_and_motion": "Ga 91%"}, {"frequency_cm-1": 243, "symmetry": "B3g", "area_percent_of_strongest": 6, "kinetic_energy_and_motion": "Ga 99%"}, {"frequency_cm-1": 245, "symmetry": "B2g", "area_percent_of_strongest": 6, "kinetic_energy_and_motion": "Ga 94%"}, {"frequency_cm-1": 252, "symmetry": "B1g", "area_percent_of_strongest": 7, "kinetic_energy_and_motion": "Ga 96%"}, {"frequency_cm-1": 283, "symmetry": "Ag", "area_percent_of_strongest": 94, "kinetic_energy_and_motion": "Ga 64%, O 36%"}, {"frequency_cm-1": 303, "symmetry": "B2g", "area_percent_of_strongest": 33, "kinetic_energy_and_motion": "O 86%"}, {"frequency_cm-1": 326, "symmetry": "Ag", "area_percent_of_strongest": 26, "kinetic_energy_and_motion": "O 66%, Ga 34%"}, {"frequency_cm-1": 337, "symmetry": "B3g", "area_percent_of_strongest": "<1", "kinetic_energy_and_motion": "O 97%"}, {"frequency_cm-1": 372, "symmetry": "B1g", "area_percent_of_strongest": 51, "kinetic_energy_and_motion": "O 87%"}, {"frequency_cm-1": 380, "symmetry": "B2g", "area_percent_of_strongest": 10, "kinetic_energy_and_motion": "Ga 85%"}, {"frequency_cm-1": 411, "symmetry": "Ag", "area_percent_of_strongest": 57, "kinetic_energy_and_motion": "O 88%; stretches Ga–O"}, {"frequency_cm-1": 444, "symmetry": "B1g", "area_percent_of_strongest": "<1", "kinetic_energy_and_motion": "O 99%"}, {"frequency_cm-1": 448, "symmetry": "B3g", "area_percent_of_strongest": 1, "kinetic_energy_and_motion": "O 96%"}, {"frequency_cm-1": 462, "symmetry": "B2g", "area_percent_of_strongest": "<1", "kinetic_energy_and_motion": "O 100%"}, {"frequency_cm-1": 480, "symmetry": "B1g", "area_percent_of_strongest": "<1", "kinetic_energy_and_motion": "O 97%; stretches Ga–O"}, {"frequency_cm-1": 490, "symmetry": "B3g", "area_percent_of_strongest": "<1", "kinetic_energy_and_motion": "O 98%; stretches Ga–O"}, {"frequency_cm-1": 569, "symmetry": "Ag", "area_percent_of_strongest": 51, "kinetic_energy_and_motion": "O 97%; stretches Ga–O"}, {"frequency_cm-1": 595, "symmetry": "B3g", "area_percent_of_strongest": 7, "kinetic_energy_and_motion": "O 98%; stretches Ga–O"}, {"frequency_cm-1": 602, "symmetry": "Ag", "area_percent_of_strongest": 31, "kinetic_energy_and_motion": "O 99%; stretches Ga–O"}, {"frequency_cm-1": 619, "symmetry": "B2g", "area_percent_of_strongest": 100, "kinetic_energy_and_motion": "O 97%; stretches Ga–O"}, {"frequency_cm-1": 620, "symmetry": "B1g", "area_percent_of_strongest": 12, "kinetic_energy_and_motion": "O 99%; stretches Ga–O"}, {"frequency_cm-1": 665, "symmetry": "B2g", "area_percent_of_strongest": 26, "kinetic_energy_and_motion": "O 93%; stretches Ga–O"}, {"frequency_cm-1": 733, "symmetry": "B3g", "area_percent_of_strongest": 7, "kinetic_energy_and_motion": "O 98%; stretches Ga–O"}, {"frequency_cm-1": 736, "symmetry": "B1g", "area_percent_of_strongest": 19, "kinetic_energy_and_motion": "O 98%; stretches Ga–O"}], "optical_modes_by_where_symmetry_allows_them": {"Raman": "7Ag + 8B1g + 7B2g + 8B3g", "infrared": "7B1u + 6B2u + 7B3u", "neither Raman nor infrared": "7Au"}, "mean_electronic_permittivity": 4.21}, "measured": ["Measured on Ga2O3 (β, C2/m): electronic permittivity 3.6.", "Measured on Ga2O3 (β, C2/m): electronic permittivity 3.57."], "structure": {"cell": {"a": 7.351, "b": 4.996, "c": 5.11}, "sites": [["Ga", "8d", 0.1138, 0.2473, 0.0286], ["O", "4c", 0, 0.9525, 0.25], ["O", "8d", 0.1538, 0.3925, 0.3971]], "relaxed_in": "r²SCAN", "starting_structure": "a calculated one from the Materials Cloud three-dimensional crystals database, as copied in the data set Massive Atomic Diversity"}, "ground_state": {"method": "r²SCAN", "program": "dft", "energy_above_hull_meV_per_atom": 77, "magnetic_order": "none"}, "notes_on_the_results": {"notes": ["The line at 283 cm⁻¹ is 94% as strong as the strongest, so a small error could make them change places.", "In the vibration at 619 cm⁻¹, with the largest move of an atom taken as 0.1 Å, the first-order changes of length include −0.08 to +0.08 Å for Ga–O (1.93 to 2.13 Å long, and changing most at 2.04).", "For the three strongest lines, the sites with at least 15% of the kinetic energy are: O2 (70%) and O1 (27%) in the B2g line at 619 cm⁻¹; Ga (64%) and O2 (24%) in the Ag line at 283 cm⁻¹; Ga (91%) in the Ag line at 220 cm⁻¹. An element's sites are numbered in the structure's order.", "A separate calculation of its harmonic spectrum, by frozen waves, found no imaginary mode at its own wavevectors.", "The remaining notes are on the crystal's structure and ground state.", "The crystal lies 77 meV per atom above another structure of this formula, a measured one (COD 2004987) in space group C2/m."]}, "run_times": {"this_property": ["r²SCAN DFPT Γ-point phonons, permittivity and Born charges with their ground state (20 atoms, 75 k-points, further k-points of its own for the field's response): 37 s on 16 vCPUs (AMD EPYC).", "r²SCAN DFPT Raman tensors and χ⁽²⁾ with their ground state (20 atoms, 36 k-points, 100-point k-mesh for the density and further k-points of its own for the field's response): 1.9 min on 16 vCPUs (AMD EPYC).", "Together these used 41 vCPU-minutes."]}}